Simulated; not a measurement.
{"material": "amorphous Al₂Hf₂O₇ on monolayer WSe₂", "family": "amorphous insulators on monolayer channels", "design": {"channel": "WSe2", "host": "Hf", "guest": "Al", "share": 0.5, "nitrogen": 0}, "what": "one periodic stack of amorphous Al₂Hf₂O₇ and monolayer WSe₂, with two interfaces", "formula": "Al24Hf24W12H8O88Se24", "method": "A stack is periodic, with one perfect trigonal prismatic sheet of 12 formula units between the two faces of a film of the insulator. The film was melted and quenched alone by the learned potential PET-MAD, with every mass set to 25 u, and four hydrogens on each face, which extra anions balance (two H₂O in an oxide). Restraints kept it within 21 Å, the anions apart, and each hydrogen on an anion near its face. That potential, with D3's dispersion, laid the sheet on the film and set the stack's height. Then r²SCAN+rVV10 relaxed its atoms for up to about eight steps at Γ, and r²SCAN at one other k-point lined up the sheet and the film's middle by the potentials at their atoms. The insulator's edges are medians over 6 cells of the glass alone, which PET-MAD quenched and r²SCAN relaxed. They are from PBE0 with 1/ε∞ of exact exchange, in one snapshot of PET-MAD's zero-point and 300 K vibrations. The sheet is cut from the 2H crystal, as r²SCAN+rVV10 relaxes that. Its edges are the free sheet's in HSE06, each moved as spin–orbit coupling moves r²SCAN's. The code is our DFT code, but for the crystal, the spin–orbit shifts and the glass's ε∞, which are VASP's.", "check_against_measurements": {"summary": "This method failed its check, against 20 barriers for holes by photoemission on MoS₂ and WS₂ of one or more layers. A change of insulator was 1.31 eV off (root mean square), where 0.5 was allowed and predicting no change gives 1.28. The values were 1.0 eV off, and the worst, one each of TiO₂ and ZnO, 2.5 eV. Three changes of channel on silica were 0.95 eV off, against 0.57. Six conduction edges by internal photoemission were from 0.4 eV too low to 1.4 eV too high. These figures are from before hydrogen was tethered to the anions in the melt. The channel's gap, which the barrier for electrons subtracts, is unchecked, as are the density, the permittivity and the bonds.", "properties": {}}, "caveats": ["The barriers rest on the dipoles of the film's faces, which the potential and the assumed amount of hydrogen set, and the standard errors leave that out. The potential feels no long-range field, and nothing keeps a film unpolarised. So a stack's barriers are for the film's middle, between faces whose own can differ by 2 eV. An insulator that is grown on a sheet may meet it quite differently, and its screening of the sheet's gap isn't included.", "A stack has a gap if r²SCAN gives it over 0.3 eV at its one k-point. The others are averaged in, and the mean is unsound if they are the majority.", "By our own rule, a cell is partly crystallised if its cations' strongest Bragg peak is over half a perfect crystal's. Glassy ones have 0.15 to 0.4 of it, and some lie between.", "The hybrid's gaps of these glasses can miss those of real films by about 2 eV either way. Silica's is 9.9 eV against a measured 8.9 (Afanas'ev and Stesmans, 2000).", "The quick quench leaves defects in some films, such as molecules of water, or silicon with under four anions."], "this_stack": {"electron_barrier_ev": 1.893, "hole_barrier_ev": 2.987, "r2scan_gap_at_one_k_point_ev": 2.112}, "mean_of_all_stacks": {"electron_barrier_ev": 1.553, "hole_barrier_ev": 3.326, "percent_with_a_gap": 100.0}, "partly_crystallised": false, "strongest_bragg_peak_of_the_cations": 0.184, "closest_pair_across_without_hydrogen": {"atoms": "Se–O", "angstrom": 2.97}, "hydrogens_on_no_anion": 0, "quench_ps": 14.1, "structure_from_learned_potential": {"lattice_angstrom": [[11.424, 0.0, 0.0], [-5.712, 9.894, 0.0], [0.0, 0.0, 24.148]], "sites_fractional": [["W", 0.1602, 0.6946, 0.068], ["Se", 0.8284, 0.3629, 0.9981], ["Se", 0.8261, 0.359, 0.1355], ["W", 0.3268, 0.0245, 0.0667], ["Se", 0.9945, 0.6933, 0.9982], ["Se", 0.9929, 0.6936, 0.1368], ["W", 0.1607, 0.1932, 0.0673], ["Se", 0.8272, 0.8594, 0.9983], ["Se", 0.8275, 0.8607, 0.1355], ["W", 0.3271, 0.5268, 0.0672], ["Se", 0.9943, 0.1923, 0.999], ["Se", 0.9931, 0.1944, 0.1349], ["W", 0.4937, 0.8592, 0.0669], ["Se", 0.1601, 0.5299, 0.9989], ["Se", 0.1588, 0.5253, 0.1361], ["W", 0.4946, 0.3599, 0.0669], ["Se", 0.1603, 0.0262, 0.9982], ["Se", 0.1612, 0.0257, 0.1356], ["W", 0.6606, 0.6926, 0.0672], ["Se", 0.3275, 0.3599, 0.9987], ["Se", 0.3274, 0.3597, 0.1359], ["W", 0.8267, 0.0264, 0.0669], ["Se", 0.494, 0.6923, 0.9981], ["Se", 0.4939, 0.6928, 0.136], ["W", 0.6609, 0.1922, 0.0659], ["Se", 0.3269, 0.8584, 0.998], ["Se", 0.3284, 0.8602, 0.1362], ["W", 0.8275, 0.5278, 0.0673], ["Se", 0.4935, 0.1925, 0.9977], ["Se", 0.4937, 0.1912, 0.1342], ["W", 0.9939, 0.8592, 0.0671], ["Se", 0.6609, 0.5265, 0.998], ["Se", 0.6599, 0.5259, 0.1358], ["W", 0.9935, 0.3604, 0.0667], ["Se", 0.6607, 0.0252, 0.9976], ["Se", 0.6607, 0.0269, 0.1357], ["O", 0.1451, 0.1321, 0.8518], ["Hf", 0.8597, 0.2069, 0.363], ["O", 0.9573, 0.6695, 0.5293], ["O", 0.7633, 0.7476, 0.6517], ["Al", 0.6989, 0.3622, 0.4611], ["O", 0.7323, 0.3442, 0.5304], ["Al", 0.0836, 0.4388, 0.6388], ["O", 0.8625, 0.1427, 0.5433], ["O", 0.0252, 0.6009, 0.7468], ["Hf", 0.782, 0.3897, 0.6052], ["O", 0.7836, 0.7053, 0.2528], ["O", 0.1382, 0.6511, 0.338], ["O", 0.3323, 0.6513, 0.4242], ["O", 0.2013, 0.3839, 0.2906], ["Al", 0.2691, 0.9177, 0.6352], ["Al", 0.3103, 0.7032, 0.8223], ["Hf", 0.1389, 0.5884, 0.4177], ["O", 0.5266, 0.8631, 0.4766], ["Hf", 0.4685, 0.1355, 0.512], ["Al", 0.9924, 0.0096, 0.8203], ["O", 0.9395, 0.357, 0.8009], ["Hf", 0.4963, 0.0611, 0.3787], ["Hf", 0.0698, 0.4693, 0.2937], ["Hf", 0.4048, 0.3089, 0.3145], ["O", 0.1531, 0.3774, 0.8986], ["O", 0.121, 0.7757, 0.6037], ["O", 0.0158, 0.8851, 0.7909], ["O", 0.9923, 0.4934, 0.5996], ["Al", 0.7008, 0.367, 0.3069], ["O", 0.2987, 0.0852, 0.6556], ["Al", 0.7284, 0.7653, 0.4782], ["O", 0.3959, 0.3904, 0.8483], ["O", 0.8781, 0.4736, 0.2818], ["Hf", 0.5431, 0.7996, 0.3899], ["Hf", 0.9803, 0.4258, 0.8831], ["Hf", 0.8106, 0.1415, 0.8207], ["Al", 0.202, 0.916, 0.4258], ["Al", 0.12, 0.4787, 0.7683], ["O", 0.995, 0.0774, 0.2374], ["O", 0.0114, 0.8862, 0.3286], ["O", 0.3718, 0.9979, 0.4524], ["O", 0.668, 0.0167, 0.3897], ["O", 0.628, 0.1248, 0.8136], ["O", 0.973, 0.11, 0.3555], ["O", 0.4763, 0.6575, 0.329], ["Hf", 0.1396, 0.1174, 0.6371], ["O", 0.3448, 0.4829, 0.5116], ["O", 0.5213, 0.1263, 0.7058], ["O", 0.3923, 0.8523, 0.6457], ["O", 0.3985, 0.6459, 0.8609], ["Al", 0.6427, 0.748, 0.6034], ["O", 0.536, 0.3454, 0.4757], ["Hf", 0.7128, 0.0562, 0.4781], ["O", 0.826, 0.5795, 0.629], ["O", 0.0996, 0.7397, 0.4372], ["O", 0.3564, 0.8703, 0.8197], ["O", 0.6484, 0.4748, 0.3377], ["O", 0.8011, 0.9395, 0.4596], ["O", 0.3025, 0.1647, 0.5059], ["Hf", 0.6427, 0.6319, 0.3095], ["O", 0.5733, 0.3151, 0.2547], ["Al", 0.1239, 0.0776, 0.5015], ["O", 0.4584, 0.352, 0.7212], ["Hf", 0.023, 0.3079, 0.5102], ["Al", 0.1792, 0.9692, 0.3037], ["O", 0.1429, 0.5662, 0.8391], ["Hf", 0.3612, 0.345, 0.4649], ["O", 0.4739, 0.207, 0.3519], ["O", 0.8569, 0.4918, 0.8617], ["O", 0.8427, 0.7416, 0.4372], ["O", 0.7606, 0.2093, 0.6335], ["O", 0.7944, 0.1358, 0.7321], ["O", 0.6181, 0.1806, 0.4466], ["O", 0.5908, 0.3516, 0.6307], ["Al", 0.4573, 0.2316, 0.673], ["O", 0.8381, 0.4928, 0.4306], ["Hf", 0.2986, 0.2739, 0.7737], ["Al", 0.9773, 0.1875, 0.7166], ["Al", 0.4151, 0.6667, 0.4918], ["Hf", 0.4443, 0.0432, 0.7839], ["O", 0.524, 0.5737, 0.6387], ["O", 0.9679, 0.1276, 0.7847], ["O", 0.8787, 0.2279, 0.4461], ["Al", 0.2992, 0.4743, 0.8558], ["Al", 0.1009, 0.646, 0.5527], ["Hf", 0.4642, 0.8752, 0.5678], ["O", 0.2154, 0.8351, 0.7069], ["O", 0.5965, 0.0663, 0.5408], ["O", 0.2215, 0.1484, 0.2947], ["O", 0.6623, 0.9169, 0.6062], ["O", 0.0292, 0.8999, 0.6651], ["Hf", 0.9171, 0.9214, 0.387], ["Al", 0.2784, 0.7819, 0.2993], ["Hf", 0.6682, 0.5457, 0.6771], ["O", 0.3559, 0.3612, 0.3851], ["Hf", 0.9298, 0.7792, 0.5953], ["O", 0.352, 0.14, 0.8003], ["O", 0.2798, 0.6426, 0.7515], ["O", 0.7566, 0.7517, 0.5484], ["O", 0.2721, 0.9624, 0.3608], ["O", 0.228, 0.8779, 0.2603], ["O", 0.9492, 0.2654, 0.2856], ["O", 0.752, 0.3694, 0.7139], ["Al", 0.7, 0.1988, 0.7024], ["O", 0.1329, 0.2322, 0.48], ["O", 0.3626, 0.9907, 0.5697], ["O", 0.948, 0.1113, 0.6491], ["O", 0.0315, 0.4101, 0.3733], ["O", 0.2821, 0.7139, 0.5334], ["O", 0.7058, 0.2309, 0.3373], ["Hf", 0.3421, 0.4872, 0.5977], ["Al", 0.0728, 0.1935, 0.2912], ["O", 0.2248, 0.4038, 0.7897], ["O", 0.0475, 0.3694, 0.7051], ["Hf", 0.0195, 0.7825, 0.7291], ["O", 0.0898, 0.9767, 0.4423], ["Hf", 0.8486, 0.4855, 0.7785], ["Al", 0.3533, 0.5437, 0.282], ["O", 0.4332, 0.8698, 0.3412], ["O", 0.4681, 0.4866, 0.2657], ["O", 0.8311, 0.9674, 0.8534], ["Al", 0.2813, 0.7201, 0.6899], ["O", 0.4856, 0.6975, 0.5636], ["O", 0.0684, 0.5007, 0.4932], ["O", 0.2496, 0.5772, 0.645], ["O", 0.2675, 0.6304, 0.262], ["O", 0.803, 0.6226, 0.7444], ["O", 0.5621, 0.6714, 0.4518], ["O", 0.721, 0.8082, 0.3559], ["O", 0.3001, 0.2998, 0.6146], ["O", 0.8652, 0.2292, 0.8933], ["Al", 0.8024, 0.083, 0.6108], ["O", 0.052, 0.9958, 0.5643], ["Al", 0.9225, 0.654, 0.4581], ["O", 0.1204, 0.3582, 0.5854], ["O", 0.1511, 0.189, 0.7151], ["H", 0.8957, 0.5653, 0.2767], ["H", 0.8651, 0.7901, 0.2608], ["H", 0.5542, 0.2448, 0.2282], ["H", 0.0484, 0.0443, 0.2203], ["H", 0.1261, 0.2825, 0.8964], ["H", 0.463, 0.3889, 0.8715], ["H", 0.7843, 0.9055, 0.8832], ["H", 0.2058, 0.1021, 0.8644]]}, "structure_after_r2scan": {"lattice_angstrom": [[11.424, 0.0, 0.0], [-5.712, 9.894, 0.0], [0.0, 0.0, 24.148]], "sites_fractional": [["W", 0.134, 0.6945, 0.0644], ["Se", 0.802, 0.3626, 0.9943], ["Se", 0.8008, 0.3584, 0.1325], ["W", 0.302, 0.024, 0.0633], ["Se", 0.9676, 0.6935, 0.9948], ["Se", 0.9675, 0.6928, 0.1341], ["W", 0.1341, 0.1928, 0.0642], ["Se", 0.8007, 0.8586, 0.9951], ["Se", 0.8006, 0.8602, 0.133], ["W", 0.3013, 0.526, 0.0639], ["Se", 0.9679, 0.1905, 0.9948], ["Se", 0.9672, 0.1937, 0.1331], ["W", 0.4675, 0.8584, 0.0635], ["Se", 0.1335, 0.5293, 0.9951], ["Se", 0.1327, 0.5248, 0.1327], ["W", 0.4686, 0.3596, 0.0642], ["Se", 0.1342, 0.0251, 0.9953], ["Se", 0.1366, 0.0252, 0.132], ["W", 0.6339, 0.6918, 0.0643], ["Se", 0.3022, 0.3592, 0.9954], ["Se", 0.3011, 0.3593, 0.1335], ["W", 0.8014, 0.0266, 0.0638], ["Se", 0.4682, 0.692, 0.9946], ["Se", 0.4675, 0.6922, 0.1334], ["W", 0.6351, 0.1924, 0.0627], ["Se", 0.301, 0.8579, 0.9939], ["Se", 0.3023, 0.8591, 0.1333], ["W", 0.8015, 0.5272, 0.0643], ["Se", 0.4676, 0.1927, 0.9942], ["Se", 0.4679, 0.1908, 0.1319], ["W", 0.9672, 0.8584, 0.0643], ["Se", 0.6346, 0.5261, 0.9947], ["Se", 0.6344, 0.5255, 0.1338], ["W", 0.9669, 0.3581, 0.0631], ["Se", 0.6344, 0.0249, 0.9939], ["Se", 0.6343, 0.0264, 0.1326], ["O", 0.1178, 0.1208, 0.866], ["Hf", 0.8742, 0.2022, 0.3644], ["O", 0.9869, 0.6934, 0.5369], ["O", 0.7667, 0.7524, 0.6537], ["Al", 0.7129, 0.3606, 0.4647], ["O", 0.7122, 0.3239, 0.5362], ["Al", 0.0867, 0.4311, 0.637], ["O", 0.8604, 0.1387, 0.5474], ["O", 0.0415, 0.6166, 0.7378], ["Hf", 0.7784, 0.3853, 0.6103], ["O", 0.7873, 0.7056, 0.2489], ["O", 0.1576, 0.6457, 0.3414], ["O", 0.3473, 0.6428, 0.4277], ["O", 0.2146, 0.3768, 0.2933], ["Al", 0.2912, 0.9402, 0.6415], ["Al", 0.3145, 0.71, 0.8205], ["Hf", 0.1535, 0.5814, 0.4219], ["O", 0.5407, 0.8523, 0.4753], ["Hf", 0.4892, 0.1418, 0.5151], ["Al", 0.9807, 0.0134, 0.8241], ["O", 0.9445, 0.3664, 0.7968], ["Hf", 0.5125, 0.0604, 0.3805], ["Hf", 0.0842, 0.4648, 0.2961], ["Hf", 0.4155, 0.3002, 0.3145], ["O", 0.142, 0.3761, 0.8955], ["O", 0.1365, 0.771, 0.626], ["O", 0.0125, 0.8952, 0.7927], ["O", 0.9928, 0.4845, 0.5982], ["Al", 0.717, 0.3627, 0.3061], ["O", 0.2847, 0.0912, 0.6537], ["Al", 0.7466, 0.7643, 0.4795], ["O", 0.3872, 0.3849, 0.8489], ["O", 0.8954, 0.4693, 0.2811], ["Hf", 0.5613, 0.7982, 0.3892], ["Hf", 0.9761, 0.4284, 0.879], ["Hf", 0.797, 0.1405, 0.8146], ["Al", 0.2227, 0.9127, 0.4291], ["Al", 0.1271, 0.4868, 0.7662], ["O", 0.0123, 0.0805, 0.2364], ["O", 0.0277, 0.8798, 0.3305], ["O", 0.3919, 0.9998, 0.4556], ["O", 0.6829, 0.0136, 0.3904], ["O", 0.6174, 0.1275, 0.7881], ["O", 0.9878, 0.1042, 0.3566], ["O", 0.4915, 0.6524, 0.3301], ["Hf", 0.137, 0.1343, 0.6346], ["O", 0.3646, 0.4794, 0.5141], ["O", 0.5017, 0.1362, 0.6962], ["O", 0.3947, 0.8542, 0.6503], ["O", 0.398, 0.6459, 0.8588], ["Al", 0.6445, 0.7501, 0.6059], ["O", 0.5493, 0.3455, 0.4723], ["Hf", 0.7223, 0.0483, 0.4795], ["O", 0.8333, 0.5845, 0.6296], ["O", 0.1187, 0.7365, 0.4404], ["O", 0.3661, 0.8794, 0.8214], ["O", 0.6746, 0.477, 0.337], ["O", 0.8158, 0.9364, 0.4607], ["O", 0.3194, 0.1658, 0.5086], ["Hf", 0.6576, 0.6274, 0.3092], ["O", 0.5859, 0.3071, 0.2553], ["Al", 0.1413, 0.074, 0.5026], ["O", 0.4652, 0.368, 0.7207], ["Hf", 0.0298, 0.2916, 0.5116], ["Al", 0.1956, 0.9616, 0.306], ["O", 0.1449, 0.5731, 0.836], ["Hf", 0.3747, 0.3416, 0.4647], ["O", 0.4906, 0.2067, 0.354], ["O", 0.8644, 0.5058, 0.855], ["O", 0.8646, 0.7416, 0.4417], ["O", 0.7421, 0.2023, 0.6369], ["O", 0.8015, 0.1482, 0.7285], ["O", 0.6379, 0.1811, 0.4479], ["O", 0.5955, 0.3699, 0.6291], ["Al", 0.4416, 0.2518, 0.6629], ["O", 0.8627, 0.4944, 0.4438], ["Hf", 0.305, 0.286, 0.7702], ["Al", 0.9782, 0.1933, 0.7175], ["Al", 0.4459, 0.6609, 0.4895], ["Hf", 0.4088, 0.0282, 0.7713], ["O", 0.5296, 0.5823, 0.6408], ["O", 0.9679, 0.1369, 0.7866], ["O", 0.893, 0.2172, 0.448], ["Al", 0.2946, 0.4744, 0.8558], ["Al", 0.1116, 0.6594, 0.5684], ["Hf", 0.4597, 0.8692, 0.5704], ["O", 0.2445, 0.8779, 0.7191], ["O", 0.5976, 0.051, 0.5394], ["O", 0.2348, 0.1392, 0.2958], ["O", 0.6584, 0.9132, 0.6102], ["O", 0.0263, 0.9093, 0.6676], ["Hf", 0.9352, 0.9166, 0.388], ["Al", 0.2951, 0.7735, 0.3011], ["Hf", 0.6753, 0.5511, 0.6792], ["O", 0.3684, 0.3563, 0.3849], ["Hf", 0.9281, 0.7858, 0.6005], ["O", 0.3287, 0.1331, 0.7951], ["O", 0.2836, 0.652, 0.7485], ["O", 0.761, 0.7536, 0.5513], ["O", 0.2903, 0.9606, 0.3638], ["O", 0.2457, 0.8714, 0.2632], ["O", 0.9634, 0.2611, 0.2876], ["O", 0.7486, 0.375, 0.7121], ["Al", 0.6775, 0.1929, 0.7105], ["O", 0.147, 0.2263, 0.4809], ["O", 0.3769, 0.0024, 0.5754], ["O", 0.942, 0.1117, 0.6507], ["O", 0.0402, 0.4048, 0.3755], ["O", 0.2756, 0.7266, 0.5403], ["O", 0.7217, 0.2283, 0.3382], ["Hf", 0.3526, 0.4927, 0.5993], ["Al", 0.0855, 0.1897, 0.2924], ["O", 0.228, 0.4111, 0.7882], ["O", 0.0527, 0.3752, 0.7044], ["Hf", 0.0299, 0.8017, 0.731], ["O", 0.1094, 0.973, 0.444], ["Hf", 0.8641, 0.4972, 0.7727], ["Al", 0.3667, 0.5357, 0.2843], ["O", 0.4497, 0.8656, 0.3429], ["O", 0.4812, 0.4792, 0.2675], ["O", 0.8072, 0.9651, 0.8467], ["Al", 0.261, 0.7214, 0.688], ["O", 0.487, 0.6956, 0.5635], ["O", 0.0907, 0.479, 0.493], ["O", 0.2477, 0.5775, 0.6414], ["O", 0.2815, 0.6221, 0.2637], ["O", 0.8187, 0.6369, 0.743], ["O", 0.5835, 0.6632, 0.4515], ["O", 0.7381, 0.8022, 0.3573], ["O", 0.3309, 0.3116, 0.6211], ["O", 0.8425, 0.2347, 0.8861], ["Al", 0.7923, 0.0828, 0.6152], ["O", 0.0591, 0.0001, 0.565], ["Al", 0.9481, 0.6604, 0.4656], ["O", 0.1296, 0.3356, 0.5915], ["O", 0.1518, 0.2008, 0.7134], ["H", 0.9135, 0.561, 0.2752], ["H", 0.8643, 0.796, 0.2504], ["H", 0.5652, 0.2339, 0.2302], ["H", 0.0631, 0.0393, 0.2241], ["H", 0.1173, 0.2811, 0.8937], ["H", 0.4432, 0.371, 0.8745], ["H", 0.7484, 0.8956, 0.8722], ["H", 0.1825, 0.0923, 0.8741]]}, "definitions": "The barrier for holes is the channel's valence edge less the insulator's, and that for electrons is the insulator's conduction edge less the channel's. By our own rule, the glass's valence edge passes over one filled level for every 20 anions, which in oxides usually puts it 0.2 to 0.7 eV under the highest, and with nitrogen can put it further. Its conduction edge passes over up to as many empty levels that are spread over fewer than ten atoms.", "run_times": ["r²SCAN and HSE06 on the channel in our DFT code, 2 runs (3 to 12 atoms): 24 to 45 s each on 16 vCPUs (AMD EPYC, Intel Xeon).", "melt, quench and vibrations of the glass with PET-MAD, 6 runs (110 atoms): 1,183 to 3,055 s each on 4 vCPUs (AMD EPYC, Intel Xeon).", "r²SCAN relaxation of the glass in our DFT code, 6 runs (110 atoms): 103 to 421 s each on 16 vCPUs (AMD EPYC, Intel Xeon).", "levels of the glass in our DFT code, once with HSE06 and twice with dielectric-dependent PBE0, 6 runs (110 atoms): 289 to 497 s each on 16 vCPUs (AMD EPYC).", "melt and quench of the film with PET-MAD, 16 runs (144 atoms): 2,312 to 3,103 s each on 4 vCPUs (AMD EPYC).", "relaxation of the sheet on the film with PET-MAD and D3, 16 runs (180 atoms): 333 to 708 s each on 4 vCPUs (AMD EPYC, Intel Xeon).", "r²SCAN+rVV10 relaxation of the stack in our DFT code, 16 runs (180 atoms): 97 to 566 s each on 16 vCPUs (AMD EPYC, Intel Xeon)."]}